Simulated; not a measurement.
{"formula": "ScPtSi", "space_group": "Pnma", "property": "optical response and colour of a metal", "method": {"name": "r²SCAN", "program": "dft", "known_error": "In our tests on 21 metals, its reflectance near 633 nm missed the measured one by 4 percentage points in the median, but by 19 to 28 in copper, TiN and AuAl₂, and in an earlier test by 38 in VN."}, "notes": ["The spectrum is that of independent particles, without local fields or spin–orbit coupling. The free electrons' damping isn't calculated, but taken as 0.1 eV. The transitions between bands are smeared by 0.1 eV, and their lifetimes, which would smooth peaks and dips, are left out.", "A reflectance is a flat surface's at normal incidence, and the colour is that of its mirror reflection in daylight. They and ε are means over polarisations. The film is free-standing and has that mean ε, and the sunlight is AM1.5G. The sphere is far smaller than the wavelength, and a value for a range is a mean over photon energy.", "The lowest plasmon is taken as the first energy at which ε₁ rises through zero with an ε₂ under 2, or under 5 if that zero is sharp. The strongest peak of energy loss can lie far higher. Over 8 eV ε₁ often grazes zero, so the plasmon can be many eV wide, and another zero could have counted. Its energy hasn't been tested against measurement."], "structure": {"cell": {"a": 6.61, "b": 4.138, "c": 7.27}, "sites": [["Sc", "4c", 0.0023, 0.25, 0.2011], ["Pt", "4c", 0.2995, 0.25, 0.9159], ["Si", "4c", 0.1912, 0.25, 0.5923]], "relaxed_in": "r²SCAN", "starting_structure": "a calculated one from the Materials Project"}, "values": {"unscreened_plasma_energy_of_free_electrons_eV": 3.89, "least_unscreened_plasma_energy_over_polarisations_eV": 3.12, "polarisation_of_plasmon_and_onset": "along b", "lowest_plasmon_eV": 17.83, "interband_onset_eV": null, "reflectance_percent": {"450 nm": 42, "550 nm": 42, "633 nm": 48, "650 nm": 49}, "permittivity_at_633_nm": {"ε1": 0.17, "ε2": 14}, "interband_ε2": {"0.5 eV": 43, "0.75 eV": 23, "1 eV": 25, "1.25 eV": 23, "1.5 eV": 19, "2 eV": 13, "3 eV": 11, "5 eV": 10}, "colour_CIELAB": {"L*": 72, "a*": 3, "b*": 1, "C*": 3}, "sunlight_absorbed_by_an_opaque_piece_percent": 48, "daylight_through_a_10_nm_film_percent": 34, "width_of_hyperbolic_range_eV": 0.0, "absorption_of_a_small_sphere_in_water_um2_per_um3": {"400 to 700 nm": 16, "700 to 1350 nm": 7.1}, "mean_interband_ε2_from_800_to_2500_nm": 25}, "ground_state": {"method": "r²SCAN", "program": "dft", "energy_above_hull_meV_per_atom": 0, "magnetic_order": "none"}, "notes_on_the_results": {"notes": ["The free electrons' plasma energy is 3.89 eV (3.1 along a, 5.1 along b and 3.1 along c). The plasmon is given for light polarised along b, where the crystal conducts best. That polarisation's ε₁ first rises through zero at 1.66 eV, but with an ε₂ of 12 that is too damped to count as a plasmon. The lowest zero that is sharp, or has little loss, is the plasmon at 17.83 eV.", "Up to 8 eV, the mean ε₂ of the transitions between bands has a local peak of 12 at 4.1 eV. For light polarised along b, the ε₂ of the transitions between bands is already over 1 at 0.3 eV, the lowest energy that is looked at, so no onset is given. A clear window, in which it stays under 1 just above the plasmon, is looked for only where the plasmon lies under 5 eV.", "At 633 nm, by axis, ε is −6.6 + 19i along a, 0.95 + 12i along b and 6.2 + 12i along c. Depending on the polarisation, it reflects 60% along a, 45% along b and 40% along c, a contrast of 21 points by the unrounded values.", "The absorption of a small sphere of it in water has no strong, clear peak between 0.5 and 5 eV, but rises to 41 μm² per μm³ by 5 eV. The sphere's plasmon needs ε₁ near −3.5 and a small ε₂.", "From 0.70 eV to 1.53 eV, ε₁ is negative for one polarisation and positive for another, and that is the widest of several such stretches. But to count as hyperbolic it has to be larger in size than ε₂ in both, and no such range is 0.05 eV wide. Within that stretch it comes nearest at 1.08 eV, where ε is 20 + 31i along a, −14 + 23i along b and −3.7 + 24i along c."]}, "run_times": {"this_property": ["r²SCAN single point with independent-particle optics (12 atoms, 320 k-points, 100 empty bands): 28 min on 4 vCPUs (AMD EPYC)."]}}